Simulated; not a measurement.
{"formula": "Ba3Cu2Au4", "space_group": "C2/m", "property": "electric field gradients and quadrupole couplings", "method": {"name": "r²SCAN", "program": "dft", "known_error": "These runs use's own PAW data, which differ from the ground state's."}, "notes": ["The gradients are for atoms at rest. Vzz is the tensor's principal value of largest size. A coupling is the size of eQVzz/h, for the isotope's tabulated quadrupole moment Q (Stone, IAEA, INDC(NDS)-0833, 2021). A site's number counts its element's sites in the structure's order.", "Spin–orbit coupling is left out, which can move the gradients at and beside Au. In our tests it moved some heavy elements' by next to nothing, and Bi's in Bi₂Se₃ by over half."], "caution": "Some of these results are doubtful; see the notes after them.", "structure": {"cell": {"a": 11.869, "b": 4.642, "c": 9.174, "beta": 104.74}, "sites": [["Ba", "2a", 0, 0, 0], ["Ba", "4i", 0.3355, 0, 0.3329], ["Cu", "4i", 0.3897, 0, 0.7164], ["Au", "4i", 0.0622, 0, 0.381], ["Au", "4i", 0.2849, 0, 0.9311]], "relaxed_in": "r²SCAN", "starting_structure": "a calculated one from the Alexandria database"}, "values": {"sites": {"Ba1": {"Vzz_1e21_V_per_m2": -3.81, "asymmetry": 0.2, "isotope": "137Ba", "quadrupole_coupling_size_MHz": 21.7, "highest_NQR_line_MHz": 10.9}, "Ba2": {"Vzz_1e21_V_per_m2": -3.36, "asymmetry": 0.0, "isotope": "137Ba", "quadrupole_coupling_size_MHz": 19.1, "highest_NQR_line_MHz": 9.57}, "Cu": {"Vzz_1e21_V_per_m2": 5.81, "asymmetry": 0.08, "isotope": "63Cu", "quadrupole_coupling_size_MHz": 30.9, "highest_NQR_line_MHz": 15.5}, "Au1": {"Vzz_1e21_V_per_m2": 25.6, "asymmetry": 0.52, "Vzz_axis": "at 90° to its shortest bond (to Cu)", "isotope": "197Au", "quadrupole_coupling_size_MHz": 339, "highest_NQR_line_MHz": 177}, "Au2": {"Vzz_1e21_V_per_m2": 24.8, "asymmetry": 0.51, "Vzz_axis": "at 89° to its shortest bond (to Cu)", "isotope": "197Au", "quadrupole_coupling_size_MHz": 327, "highest_NQR_line_MHz": 171}}}, "ground_state": {"method": "r²SCAN", "program": "dft", "energy_above_hull_meV_per_atom": 28, "magnetic_order": "none"}, "notes_on_the_results": {"notes": ["By Löwdin's projections in the DFT code, Au1's d orbitals hold 9.74 electrons, and dxy + dx²−y² − (dxz + dyz)/2 − dz² is −0.01, with z along the axis of Vzz; Au2's d orbitals hold 9.74 electrons, and dxy + dx²−y² − (dxz + dyz)/2 − dz² is 0.00, with z along the axis of Vzz. These counts move charge from anions to cations, so they compare only between sites with like neighbours, and to about 0.03 electron. A positive imbalance makes Vzz more positive, but uneven p orbitals, which aren't counted, often outweigh it.", "The gradient at Au1 and Au2 is less sure than the known error says. Those of linear gold(I) were 11 to 38% too small, and those of square-planar gold(III) up to 1.9 mm/s off, most of all where the measured one is near zero.", "At Ba1, Ba2 and Cu, a coarser mesh of k-points may change the gradient by up to a quarter, or by 0.04 × 10²¹ V/m² where it is small."]}, "run_times": {"this_property": ["r²SCAN single point with electric field gradients (9 atoms, 1,728 k-points): 85 s on 16 vCPUs (Intel Xeon).", "r²SCAN single point with electric field gradients on a coarser k-mesh as a check (9 atoms, 768 k-points): 2.2 min on 4 vCPUs (Intel Xeon).", "r²SCAN single point (9 atoms, 450 k-points): 24 s on 16 vCPUs (AMD EPYC).", "Together these used 38 vCPU-minutes."]}}